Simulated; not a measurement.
{"formula": "RbZn(HSeO3)2Cl", "space_group": "P2/c", "property": "point defect", "of": {"defect": "Cr on Zn's site"}, "method": {"name": "r²SCAN supercell at one k-point, searched from several starting structures in PBEsol, corrected for its size, and set against HSE06's band edges", "program": "VASP 6.6.1, with our DFT code for the band edges and the permittivity, and pydefect 0.10.1 for the correction", "known_error": "Twenty-nine levels of Ti to Cu, nearly all in tetrahedral semiconductors, were 0.2 eV from measured ones on average, but both in gaps of over 3.5 eV were 0.8 too high; formation energies were 0.5 eV off for Schottky and Frenkel pairs, nearly all in halides, and a like calculation of neutral oxygen vacancies was 0.8 eV off."}, "notes": ["Charges from +4 to −4 were calculated, in a supercell of 104 atoms whose images lie 12.3 Å apart. There, at one mean-value k-point, away from Γ, VASP relaxed 47 defect structures with PBEsol, and then, with r²SCAN, the best at each charge that the defect held. A relaxation stops, often at its first step in the second functional, once it is predicted to gain under 4 meV more in the first or 8 meV in the second, and that gain is counted. One that runs out of steps may have up to 50 meV left. The size correction (after Kumagai and Oba) uses a static permittivity of 4.5 to 8.0 by axis.", "Only the nearest neighbours are listed, so longer bonds may be left out.", "The remaining notes are on the crystal's structure and ground state.", "The gap in r²SCAN is typically 20 to 30% too narrow, by our tests."], "structure": {"cell": {"a": 6.426, "b": 6.157, "c": 10.733, "beta": 103.28}, "sites": [["Rb", "2e", 0, 0.1628, 0.25], ["Zn", "2f", 0.5, 0.5605, 0.25], ["H", "4g", 0.0687, 0.341, 0.589], ["Se", "4g", 0.2954, 0.311, 0.9886], ["Cl", "2f", 0.5, 0.9338, 0.25], ["O", "4g", 0.0326, 0.2155, 0.926], ["O", "4g", 0.2463, 0.4523, 0.1157], ["O", "4g", 0.3135, 0.491, 0.3835]], "relaxed_in": "r²SCAN", "starting_structure": "a measured one from the Crystallography Open Database"}, "values": {"stable_charges": null, "transition_levels": null, "formation_energy_with_fermi_level_at_valence_band_top_eV": null, "formation_energy_with_fermi_level_in_mid_gap_eV": null}, "ground_state": {"method": "r²SCAN", "program": "our DFT code", "energy_above_hull_meV_per_atom": 0, "magnetic_order": "none"}, "notes_on_the_results": {"notes": ["The band edges are HSE06's, by our DFT code, 5.9 eV apart. Aligned by the mean electrostatic potential, HSE06's valence-band top lies 0.60 eV below r²SCAN's, and its conduction-band bottom 0.39 eV above r²SCAN's, whose gap is 4.92 eV with the supercell's settings. Unless it is said below, a deep level stays put while those edges move, so its depth changes by that edge's shift.", "The defect's levels aren't settled, since at a charge of +4, +3, +2, 0, −2, −3 and −4 a run didn't finish or didn't settle.", "The study goes on without counting those runs of the defect, so none of the numbers below is settled. That leaves no calculated state at a charge of +4, +3, −3 and −4, though one there may be stable. It may lie far lower, so any formation energy below may be far too high, and any charge beyond those that were calculated is a guess. As the Fermi level rises through the gap, the defect's charge goes from +2 to +1, then −1, then −2. (+2/+1) lies 0.54 eV above the valence-band top and 5.36 eV below the conduction-band bottom. (+1/−1) lies 3.81 eV above the valence-band top and 2.09 eV below the conduction-band bottom. It takes more than one electron at once (negative U), and there the charge 0 lies 0.21 eV higher. (−1/−2) lies 4.11 eV above the valence-band top and 1.79 eV below the conduction-band bottom.", "At a charge of +2, with two unpaired electrons and 86% of the atoms' spin on one Cr, it has 4 O at 1.78 to 1.95 Å and 1 Cl at 2.18 Å, where Zn had 4 O at 2.02 to 2.11 Å and 1 Cl at 2.30 Å. At a charge of +1, with three unpaired electrons and 97% of the atoms' spin on one Cr, it has 4 O at 1.97 Å and 1 Cl at 2.28 Å, where Zn had 4 O at 2.02 to 2.11 Å and 1 Cl at 2.30 Å, and lies 0.5 Å off the site. At a charge of −1, with three unpaired electrons and 95% of the atoms' spin on one Cr, it has 4 O at 1.90 to 2.05 Å and 1 Cl at 2.32 Å, where Zn had 4 O at 2.02 to 2.11 Å and 1 Cl at 2.30 Å, and lies 0.3 Å off the site, and 2 O atoms have moved 0.7 to 0.8 Å off their sites. At a charge of −2, with four unpaired electrons and 96% of the atoms' spin on one Cr, it has 4 O at 1.97 to 2.07 Å and 1 Cl at 2.68 Å, where Zn had 4 O at 2.02 to 2.11 Å and 1 Cl at 2.30 Å, and lies 0.3 Å off the site, and one H atom has moved 0.8 Å off its site.", "Formation energy, not settled: 1.81 eV with the Fermi level in mid-gap (−1.68 eV at the valence-band top and −1.20 eV at the conduction-band bottom), under the conditions of growth that favour the defect most, with chemical potentials, counted from the elements at 0 K, of −4.60 eV for Cr and −2.40 eV for Zn, in equilibrium with Cl₂ gas at 1000 K and 1 bar, elemental Se, solid RbCl from the Materials Project, solid H₂O from the Materials Project, solid RbCr(SeO₃)₂ (structure by analogy) and solid ZnSeO₃·2H₂O (structure by analogy). Where the energy is below zero, the defect would form until it had moved the Fermi level.", "At a charge of −1 the defect can capture a hole from the valence-band top, which frees 3.61 eV. Its luminescence isn't settled, since its levels aren't, so these numbers are only for information. The atoms then move, by 8.9 amu^½ Å in mass-weighted distance, and give 1.36 eV to phonons, so the emission peaks at 2.25 eV. Of that relaxation, 0.31 eV is the correction for the cell's size, mostly for the ions' polarisation beyond it. The motion and its forces are only those within the cell. By the forces that set off that motion, the phonons' mean energy is 71 meV, and so the Huang–Rhys factor is 19. That makes the band 0.73 eV wide at half its height in the cold, and 0.78 eV at 300 K. The two states' parabolas cross 0.93 eV up, which is the classical barrier to capture without light. Any error in HSE06's gap passes into these energies. This capture is at the level (0/−1), 3.61 eV above the valence-band top and 2.30 eV below the conduction-band bottom. That isn't among the levels above, since the state at a charge of 0 misses being stable by 0.21 eV where it comes nearest. In that state, with two unpaired electrons and 93% of the atoms' spin on one Cr, it has 4 O at 2.02 Å and 1 Cl at 2.56 Å, where Zn had 4 O at 2.02 to 2.11 Å and 1 Cl at 2.30 Å, and lies 0.3 Å off the site.", "At a charge of +4, +3, +2, 0, −1, −2, −3 and −4 at least one starting structure didn't settle, or rearranged the whole cell, and is left out. Where Cr has a partly filled d or f shell, its levels are less sure, since r²SCAN misplaces such a shell. The spin isn't settled, since with five unpaired electrons the charge of −1 lies only about 0.10 eV higher than with three."]}, "run_times": {"this_property": ["Our DFT code, r²SCAN single point (26 atoms, 24 k-points): 14 s on 4 vCPUs (Intel Xeon).", "Our DFT code, HSE06 single point with band energies (26 atoms, 12 k-points, bands at 1 k-point): 61 s on 16 vCPUs (Intel Xeon).", "Our DFT code, r²SCAN single point with band energies (26 atoms, 48 k-points, bands at 4 k-points): 13 s on 16 vCPUs (Intel Xeon).", "Our DFT code, r²SCAN DFPT Γ-point phonons, permittivity and Born charges with their ground state (26 atoms, 24 k-points, further k-points of its own for the field's response): 77 s on 16 vCPUs (Intel Xeon).", "pydefect, finite-size charge corrections, 25 runs: 2 to 4 s each on 4 vCPUs, summing to 59 s.", "Its runs, timed or not, include those on the perfect crystal, and any on an element, but not those behind its hull of competing phases."]}}